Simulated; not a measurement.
{"formula": "Li3Mg2WO6", "space_group": "C2/m", "property": "effective masses", "method": {"name": "r²SCAN+U without spin–orbit coupling or phonons, as the bare bands' conductivity masses, averaged over each edge's carriers at 300 K", "program": "The DFT code and BoltzTraP2 26.3.1"}, "notes": ["A carrier's mass is the harmonic mean over directions.", "The distance to the next band is the least at one k-point, among the states within 0.1 eV of the edge.", "Spin–orbit coupling on its heavy atoms can change the masses markedly.", "The moments are held in their order, which a real crystal may have lost at 300 K. Another order, even of nearly the same energy, can halve or double a heavy mass.", "Values are capped at 50 mₑ. A heavier mass is only rough, and the interpolation's noise can make it far too light.", "These masses can depend strongly on the U, and with the same U two codes differed by a quarter in one of our tests. Real carriers in such a crystal may hop as small polarons, which are left out.", "The remaining notes are on the crystal's structure and ground state.", "The gap in r²SCAN+U may be too narrow, but a U on Mo or W can also open a gap in a crystal that is really a metal.", "The magnetic orders were compared without spin–orbit coupling, which is strong on W, and can change which is lowest.", "r²SCAN+U can choose the wrong magnetic order, or give one to a crystal that really has none.", "A U can give moments to a compound with one d electron that really has none, as it does the metal SrVO₃, and VO₂, whose ions really pair."], "caution": "Some of these results are doubtful; see the notes after them.", "values": {"electron_mass_mₑ": 4.0, "electron_masses_by_direction_mₑ": {"along a": 1.6, "normal to the ab plane": 12, "along b": 15}, "electron_density_of_states_mass_mₑ": 7.3, "effective_density_of_conduction_states_at_300_K_per_cm3": 5e+20, "distance_to_the_next_conduction_band_of_its_spin_eV": 0.16, "hole_mass_mₑ": 16, "hole_masses_by_direction_mₑ": {"along b": 7.3, "at 14° from the normal to the bc plane": 28, "at 14° from c": "over 50"}, "hole_density_of_states_mass_mₑ": 19, "effective_density_of_valence_states_at_300_K_per_cm3": 2e+21, "distance_to_the_next_valence_band_of_its_spin_eV": 2.21}, "structure": {"cell": {"a": 5.134, "b": 9.052, "c": 5.092, "beta": 108.87}, "sites": [["Li", "2a", 0, 0, 0], ["Li", "4g", 0, 0.3185, 0], ["Mg", "4h", 0, 0.1702, 0.5], ["W", "2d", 0, 0.5, 0.5], ["O", "4i", 0.2586, 0, 0.7194], ["O", "8j", 0.2372, 0.338, 0.7338]], "relaxed_in": "r²SCAN+U (U = 3 eV on W)", "starting_structure": "a calculated one from the Alexandria database"}, "ground_state": {"method": "r²SCAN+U", "program": "dft", "energy_above_hull_meV_per_atom": 48, "magnetic_order": "antiferromagnetic"}, "notes_on_the_results": {"notes": ["Holes: 7.29 mₑ along b, 28.3 at 14° from the normal to the bc plane and 100 at 14° from c, with a harmonic mean of 16.5. Their density-of-states mass, with all bands and valleys, is 18.5 mₑ. At the edge's own wavevector, the next band of its spin lies 2.48 eV lower. Among the states within 0.1 eV of the edge, that vertical distance falls to about 2.21 eV.", "The magnetic cell is twice as large as the crystal's primitive cell. That folds the bands, so the next band can be the same one, brought from another wavevector.", "The remaining notes are on the crystal's structure and ground state.", "The lowest calculated mixture of competing phases rests on the fitted energy of W, with which that metal's compounds are usually off by 0.1 eV for each of its atoms, and seldom by over 0.3. Alloys and other metal-rich compounds of W are left out in r²SCAN+U, and one of them might lower the mixture."], "on_the_method": {"known_error": "We have no test on magnets or on bands as narrow as its electrons' and holes', whose masses depend strongly on the functional and the U, and whose real carriers often hop as small polarons."}}, "run_times": {"this_property": ["r²SCAN+U single point with band energies, 6 runs (24 atoms, 192 k-points, spin-polarised): from 8 s (bands at 1 k-point) to 51 s (bands at 320 k-points) on 16 vCPUs, summing to 3.3 min.", "BoltzTraP2, band interpolation and Boltzmann transport (24 atoms, 6 bands, 383 irreducible k-points): 6 s on 4 vCPUs (Intel Xeon).", "Together these used 54 vCPU-minutes."]}}